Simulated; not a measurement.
{"formula": "Y6Ir5Cu", "space_group": "Immm", "property": "Bader charges", "method": {"name": "r²SCAN, with Bader's analysis of the density", "program": "our DFT code", "known_error": "In our tests on over 100 crystals, our DFT code's and VASP's mean charges of an element differed by 0.01 e in the median, and by about 0.3 e at most, in perchlorates, where our DFT code's match a calculation with all the electrons."}, "notes": ["Sites are numbered by element in the order of the structure's list, and are given only where an element's atoms differ by 0.05 e or more.", "A Bader charge is not an oxidation state: in a salt it's usually smaller, and in an alloy it also counts how the atoms share the space.", "Our own script averages the atoms' charges, and gives any maximum of the density on a bond between two like atoms of a non-metal or metalloid to those atoms.", "Electrons between the atoms, as in an electride, count as an atom's unless the density has a maximum there.", "The values leave out spin–orbit coupling."], "values": {"mean_charges_e": {"Y": 1.67, "Ir": -1.83, "Cu": -0.85}, "charges_of_unlike_sites_e": {"Ir1": -1.91, "Ir2": -1.74, "Ir3": -1.89}, "mean_basin_volumes_Å3": {"Y": 14.1, "Ir": 27.2, "Cu": 19.9}}, "structure": {"cell": {"a": 4.874, "b": 6.732, "c": 14.651}, "sites": [["Y", "4g", 0, 0.248, 0], ["Y", "8l", 0, 0.2507, 0.3322], ["Ir", "2b", 0, 0.5, 0.5], ["Ir", "4i", 0, 0, 0.1664], ["Ir", "4j", 0.5, 0, 0.3346], ["Cu", "2c", 0.5, 0.5, 0]], "relaxed_in": "r²SCAN", "starting_structure": "a calculated one from the Alexandria database"}, "ground_state": {"method": "r²SCAN", "program": "our DFT code", "energy_above_hull_meV_per_atom": 14, "magnetic_order": "none"}, "run_times": {"this_property": ["Our DFT code, r²SCAN single point with Bader charges (12 atoms, 432 k-points): 18 s on 16 vCPUs (AMD EPYC)."]}}